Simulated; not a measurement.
{"formula": "RbTlSnS3", "space_group": "Cmcm", "property": "effective masses", "method": {"name": "r²SCAN+rVV10 without spin–orbit coupling or phonons, as the bare bands' conductivity masses, averaged over each edge's carriers at 300 K", "program": "The DFT code and BoltzTraP2 26.3.1", "known_error": "In our tests against HSE06 with spin–orbit coupling, r²SCAN's mean masses were 8% off for the electrons of 12 semiconductors and 13% off for the holes of nine, which were mostly too light."}, "notes": ["A carrier's mass is the harmonic mean over directions.", "The distance to the next band is the least at one k-point, among the states within 0.1 eV of the edge.", "Spin–orbit coupling on its heavy atoms can change the masses markedly.", "Coordinates of k are in the reciprocal axes of the conventional cell.", "The remaining notes are on the crystal's structure and ground state.", "The gap in r²SCAN+rVV10 is typically 20 to 30% too narrow, by our tests."], "structure": {"cell": {"a": 3.916, "b": 23.091, "c": 7.584}, "sites": [["Rb", "4c", 0, 0.168, 0.25], ["Tl", "4c", 0, 0.9964, 0.25], ["Sn", "4c", 0, 0.3567, 0.25], ["S", "4c", 0, 0.7891, 0.25], ["S", "8f", 0, 0.4151, 0.502]], "relaxed_in": "r²SCAN+rVV10", "starting_structure": "a calculated one, made by putting other elements into a structure from the Materials Project or the Crystallography Open Database and relaxing it with the learned potential PET-OMat"}, "values": {"electron_mass_mₑ": 0.59, "electron_masses_by_direction_mₑ": {"along a": 0.23, "along c": 2.3, "along b": 2.6}, "electron_density_of_states_mass_mₑ": 0.87, "effective_density_of_conduction_states_at_300_K_per_cm3": 2e+19, "conduction_bottom_at": "zone-boundary point k = (0, 1, 0)", "distance_to_the_next_conduction_band_eV": 0.0, "hole_mass_mₑ": 1.3, "hole_masses_by_direction_mₑ": {"along c": 0.9, "along a": 0.91, "along b": 19}, "hole_density_of_states_mass_mₑ": 4.7, "effective_density_of_valence_states_at_300_K_per_cm3": 2.6e+20, "valence_top_at": "near k = (0.16, 0, 0.28)", "distance_to_the_next_valence_band_eV": 0.03}, "ground_state": {"method": "r²SCAN+rVV10", "program": "dft", "energy_above_hull_meV_per_atom": 21, "magnetic_order": "none"}, "notes_on_the_results": {"notes": ["The remaining notes are on the crystal's structure and ground state.", "The crystal's relaxation began in space group C2/m with 12 atoms in the primitive cell, and ended within 0.03 Å of the higher symmetry of space group Cmcm."]}, "run_times": {"this_property": ["r²SCAN+rVV10 single point with band energies, 6 runs (12 atoms, 36 k-points): from 9 s (bands at 46 k-points) to 31 s (bands at 320 k-points) on 16 vCPUs (Intel Xeon), summing to 1.9 min.", "r²SCAN+rVV10 single point with band energies (12 atoms, 36 k-points, bands at 1 k-point): 18 s on 4 vCPUs (Intel Xeon).", "BoltzTraP2, band interpolation and Boltzmann transport (12 atoms, 8 bands, 789 irreducible k-points): 21 s on 4 vCPUs (AMD EPYC).", "Together these used 33 vCPU-minutes."]}}